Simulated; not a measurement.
{"formula": "Cr(SO4)F", "space_group": "C2/c", "property": "phonon spectrum", "method": {"name": "harmonic phonons by finite displacements in r²SCAN+U", "program": "The DFT code for the forces and phonopy 4.13 for the dynamical matrices, with our own scripts for the force constants, their interpolation and the sums", "known_error": "In our tests of r²SCAN on magnetic insulators, mostly with a U, the highest optical frequency at Γ, without any longitudinal shift, was typically 1% from the measured one and at worst 35% (17 crystals), and the entropy, which lacks the spins' part, up to 22% too low (4). Those tests had phonopy's usual interpolation, and not this one, which hasn't been tested against measurement. It's least sure for the softest sound waves, which it can make too stiff or too soft, and so for the displacements, above all in layers, chains or molecules."}, "notes": ["The force constants are from frozen waves at 6 distinct wavevectors, on a superlattice that is at least 10 Å across. One further wave was calculated apart, and the interpolation doesn't use it.", "The LO–TO splitting is from Born charges and ε∞ found by perturbation theory with PBEsol+U, on the crystal as relaxed in PBEsol+U, with a U of 2.8 eV on Cr, so the longitudinal modes and the highest frequency are less sure than the rest.", "The optical frequencies at Γ are without the shift of the longitudinal modes.", "The sums over the modes are given whether or not the crystal survives to each temperature, and leave out anharmonicity, thermal expansion and the spins' part.", "An instability between the calculated wavevectors could be missed, as could a weak one to a uniform strain.", "The Debye temperature is that of a Debye spectrum with the same mean frequency, and can lie far from the usual one, which rests on the sound waves.", "Wavevectors q are in the reciprocal axes of the conventional cell.", "The remaining notes are on the crystal's structure and ground state.", "In our tests on oxides, the gap in r²SCAN with a U missed measured ones by 0.5 eV on average, and was about as often too wide as too narrow.", "r²SCAN+U can choose the wrong magnetic order, or give one to a crystal that really has none."], "caution": "The crystal's structure or ground state is in some doubt; see the notes after the results.", "structure": {"cell": {"a": 7.241, "b": 7.049, "c": 7.232, "beta": 119.74}, "sites": [["Cr", "4c", 0.25, 0.25, 0], ["S", "4e", 0, 0.1339, 0.25], ["O", "8f", 0.0982, 0.2609, 0.1619], ["O", "8f", 0.1642, 0.0163, 0.4221], ["F", "4e", 0, 0.6636, 0.25]], "relaxed_in": "r²SCAN+U (U = 1 eV on Cr)", "starting_structure": "a calculated one, made by putting other elements into a structure from the Materials Project or the Crystallography Open Database and relaxing it with the learned potential PET-OMat"}, "values": {"has_imaginary_modes": false, "highest_frequency_cm-1": 1260, "optical_frequencies_at_gamma_cm-1": [99, 129, 130, 144, 163, 195, 197, 233, 242, 250, 268, 268, 284, 290, 328, 360, 385, 405, 412, 421, 454, 497, 514, 525, 565, 571, 573, 648, 649, 651, 668, 1064, 1068, 1075, 1101, 1102, 1114, 1125, 1204], "highest_longitudinal_frequency_at_gamma_cm-1": 1250, "frequencies_at_zone_boundary_cm-1": {"q = (1/2, 1/2, 1/2)": [68, 76, 102, 131, 137, 146, 159, 177, 199, 207, 218, 232, 251, 256, 266, 277, 307, 327, 362, 392, 406, 411, 431, 454, 508, 514, 522, 565, 571, 575, 625, 654, 667, 677, 1065, 1067, 1087, 1099, 1113, 1114, 1167, 1260], "q = (1/2, 1/2, 0)": [78, 105, 117, 119, 140, 162, 173, 178, 184, 211, 218, 235, 244, 252, 270, 279, 331, 336, 371, 374, 400, 410, 413, 415, 508, 509, 562, 568, 574, 577, 649, 659, 665, 667, 1058, 1059, 1096, 1096, 1106, 1129, 1175, 1243], "q = (0, 0, 1/2)": [93, 93, 121, 121, 125, 125, 141, 141, 179, 179, 222, 222, 259, 259, 273, 273, 347, 347, 365, 365, 410, 410, 427, 427, 509, 509, 568, 568, 589, 589, 647, 647, 665, 665, 1066, 1066, 1094, 1094, 1120, 1120, 1210, 1210], "q = (1, 0, 0)": [97, 119, 128, 140, 147, 156, 156, 187, 189, 203, 233, 252, 253, 261, 263, 282, 289, 334, 350, 376, 387, 412, 422, 458, 508, 513, 527, 552, 567, 578, 648, 651, 652, 679, 1060, 1067, 1079, 1103, 1115, 1139, 1200, 1221], "q = (1, 0, 1/2)": [98, 98, 141, 141, 165, 165, 189, 189, 203, 203, 237, 237, 250, 250, 264, 264, 330, 330, 372, 372, 399, 399, 406, 406, 511, 511, 567, 567, 571, 571, 640, 640, 673, 673, 1063, 1063, 1100, 1100, 1117, 1117, 1212, 1212]}, "dispersion_cm-1": {"(ζ, 0, 0)": {"ζ = 0": [0, 0, 0, 99, 129, 130, 144, 163, 195, 198, 240, 242, 250, 268, 269, 284, 290, 360, 360, 385, 405, 412, 428, 454, 497, 525, 565, 569, 571, 588, 649, 651, 651, 668, 1064, 1068, 1093, 1102, 1114, 1125, 1204, 1204], "ζ = 1/2*": [94, 117, 124, 126, 150, 155, 156, 169, 198, 200, 222, 223, 246, 249, 263, 271, 342, 356, 371, 375, 399, 407, 412, 414, 511, 511, 560, 562, 573, 593, 635, 645, 668, 670, 1064, 1067, 1097, 1099, 1123, 1125, 1200, 1202], "ζ = 1": [97, 119, 128, 140, 147, 156, 156, 187, 189, 203, 233, 252, 253, 261, 263, 282, 289, 334, 350, 376, 387, 412, 422, 458, 508, 513, 527, 552, 567, 578, 648, 651, 652, 679, 1060, 1067, 1079, 1103, 1115, 1139, 1200, 1221]}, "(0, ζ, 0)": {"ζ = 0": [0, 0, 0, 99, 129, 131, 144, 163, 195, 197, 233, 242, 250, 268, 268, 284, 308, 328, 360, 396, 405, 421, 436, 454, 497, 514, 545, 565, 571, 573, 648, 649, 651, 669, 1068, 1073, 1075, 1101, 1102, 1125, 1204, 1235], "ζ = 1/2*": [68, 83, 90, 111, 148, 148, 157, 162, 189, 218, 232, 233, 257, 266, 272, 278, 304, 330, 354, 388, 399, 412, 424, 456, 510, 516, 532, 557, 566, 578, 622, 653, 672, 672, 1054, 1071, 1092, 1095, 1117, 1137, 1185, 1227], "ζ = 1": [97, 119, 128, 140, 147, 156, 156, 187, 189, 203, 233, 252, 253, 261, 263, 282, 289, 334, 350, 376, 387, 412, 422, 458, 508, 513, 527, 552, 567, 578, 648, 651, 652, 679, 1060, 1067, 1079, 1103, 1115, 1139, 1200, 1221]}, "(0, 0, ζ)": {"ζ = 0": [0, 0, 0, 99, 129, 130, 144, 163, 195, 199, 239, 242, 250, 268, 276, 284, 290, 335, 360, 385, 405, 412, 440, 454, 497, 525, 565, 571, 571, 587, 649, 651, 655, 668, 1064, 1068, 1087, 1102, 1114, 1125, 1204, 1210], "ζ = 1/4*": [46, 68, 88, 113, 120, 136, 142, 150, 184, 194, 229, 235, 258, 263, 272, 280, 310, 340, 358, 395, 406, 411, 430, 439, 501, 518, 568, 570, 580, 589, 647, 649, 659, 668, 1065, 1067, 1090, 1099, 1116, 1123, 1206, 1211], "ζ = 1/2": [93, 93, 121, 121, 125, 125, 141, 141, 179, 179, 222, 222, 259, 259, 273, 273, 347, 347, 365, 365, 410, 410, 427, 427, 509, 509, 568, 568, 589, 589, 647, 647, 665, 665, 1066, 1066, 1094, 1094, 1120, 1120, 1210, 1210]}}, "density_of_states": {"bin_width_cm-1": 100, "percent_of_modes": [4, 18, 17, 10, 8, 14, 10, 0, 0, 0, 8, 9, 3]}, "mean_frequency_cm-1": 497, "mean_frequency_by_element_cm-1": {"Cr": 321, "S": 698, "O": 533, "F": 331}, "debye_temperature_of_the_mean_frequency_K": 954, "widest_gap_cm-1": 372, "branch_groups": [{"branches": 24, "range_cm-1": [0, 490], "kinetic_energy_percent": {"O": 52, "Cr": 22, "F": 18}}, {"branches": 6, "range_cm-1": [497, 604], "kinetic_energy_percent": {"O": 54, "F": 27, "S": 10}}, {"branches": 4, "range_cm-1": [622, 680], "kinetic_energy_percent": {"O": 70, "S": 25}}, {"branches": 6, "range_cm-1": [1052, 1141], "kinetic_energy_percent": {"O": 72, "S": 28}}, {"branches": 2, "range_cm-1": [1167, 1260], "kinetic_energy_percent": {"O": 60, "S": 39}}], "zero_point_energy_meV_per_atom": 92.5, "vibrational_free_energy_meV_per_atom": {"50 K": 92, "100 K": 91, "200 K": 84, "298 K": 71, "600 K": 0, "1000 K": -146}, "vibrational_entropy_J_per_K_mol_atoms": {"50 K": 0.8, "100 K": 3.6, "200 K": 10.0, "298 K": 15.7, "600 K": 29.0, "1000 K": 40.6}, "isochoric_heat_capacity_J_per_K_mol_atoms": {"50 K": 2.1, "100 K": 6.3, "200 K": 12.5, "298 K": 16.2, "600 K": 21.5, "1000 K": 23.5}, "isochoric_specific_heat_at_298_K_J_per_g_K": 0.68, "mean_on_site_force_constant_N_per_m": {"Cr": 387, "S": 1229, "O": 390, "F": 153}, "rms_displacement_along_one_axis_at_298_K_Å": {"Cr": 0.066, "S": 0.067, "O": 0.099, "F": 0.098}, "rms_displacement_along_one_axis_at_0_K_Å": {"Cr": 0.037, "S": 0.039, "O": 0.06, "F": 0.06}, "rms_displacement_by_axis_at_298_K_Å": {"Cr": {"a": 0.062, "b": 0.073, "c": 0.062}, "S": {"a": 0.063, "b": 0.067, "c": 0.064}, "O": {"a": 0.104, "b": 0.088, "c": 0.102}, "F": {"a": 0.111, "b": 0.098, "c": 0.111}}}, "ground_state": {"method": "r²SCAN+U", "program": "dft", "energy_above_hull_meV_per_atom": 0, "magnetic_order": "antiferromagnetic"}, "notes_on_the_results": {"notes": ["For the interpolation, each force constant, apart from the dipoles' part, which is summed by Ewald's method, is shared among its pair's periodic images, with weights that fall as the seventh power of their distance, and the shares are then adjusted to meet Born and Huang's conditions of rotational invariance and zero stress. That leaves the modes at the superlattice's own wavevectors as they were calculated.", "Calculated apart, the lowest mode is 48 cm⁻¹ at q = (0, 1/3, 0), where the interpolation gives 49.", "The zone's boundary is listed only where a wave doubles the cell. The softest mode there has 78% of its kinetic energy on O and 20% on F. O moves furthest.", "The forces are those of its calculated antiferromagnetic order at 0 K.", "The dispersion's lines are in the reciprocal axes of the conventional cell, and run from Γ up to the wave that doubles the primitive cell. A point with * is interpolated, which is least sure for the lowest branches, and can make a real mode imaginary, or an imaginary one real. At ζ = 0 the longitudinal modes have their shift for that direction.", "The remaining notes are on the crystal's structure and ground state.", "In rougher runs, whose k-points may differ, another magnetic order lies only 2.3 meV per Cr above the one that is given, and has a gap in r²SCAN+U that is about 0.4 eV narrower."]}, "run_times": {"this_property": ["r²SCAN+U single point, 120 runs (spin-polarised): from 11 s (14 atoms, 128 k-points) to 2.1 min (84 atoms, 20 k-points) on 16 vCPUs (AMD EPYC), summing to 66 min.", "PBEsol+U single point (14 atoms, 72 k-points, spin-polarised): 17 s on 4 vCPUs (AMD EPYC).", "PBEsol+U single point (14 atoms, 243 k-points, spin-polarised): 15 s on 16 vCPUs (AMD EPYC).", "PBEsol+U relaxation (14 atoms, 72 k-points, spin-polarised, 6 steps): 13 s on 16 vCPUs (AMD EPYC).", "PBEsol+U single point with band energies, 2 runs (14 atoms, 243 k-points, spin-polarised): 10 s (bands at 59 k-points) and 20 s (bands at 187 k-points) on 16 vCPUs (AMD EPYC).", "PBEsol+U DFPT permittivity and Born charges with their ground state (14 atoms, 96 k-points, further k-points of its own for the field's response, spin-polarised): 82 s on 16 vCPUs (AMD EPYC).", "phonopy, phonon spectrum and thermal properties from given force constants (14 atoms): 7 s on 4 vCPUs (AMD EPYC).", "phonopy, phonon spectrum and thermal properties from given force constants (14 atoms): 64 s on 1 vCPU (Intel Xeon).", "phonopy, phonon density of states from given force constants (14 atoms): 27 s on 1 vCPU (Intel Xeon).", "phonopy, phonon dispersion from given force constants (14 atoms): 1 s on 1 vCPU (Intel Xeon).", "Together these used 18 vCPU-hours."]}}